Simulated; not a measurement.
{"formula": "Ti2Pd2Au", "space_group": "Cmcm", "property": "electric field gradients and quadrupole couplings", "method": {"name": "r²SCAN", "program": "our DFT code", "known_error": "These runs use's own PAW data, which differ from the ground state's."}, "notes": ["The gradients are for atoms at rest. Vzz is the tensor's principal value of largest size. A coupling is the size of eQVzz/h, for the isotope's tabulated quadrupole moment Q (Stone, IAEA, INDC(NDS)-0833, 2021).", "Spin–orbit coupling is left out, which can move the gradients at and beside Au. In our tests it moved some heavy elements' by next to nothing, and Bi's in Bi₂Se₃ by over half."], "caution": "Some of these results are doubtful; see the notes after them.", "values": {"sites": {"Ti": {"Vzz_1e21_V_per_m2": -1.08, "asymmetry": 0.79, "isotope": "49Ti", "quadrupole_coupling_size_MHz": 6.48, "highest_NQR_line_MHz": 1.3}, "Pd": {"Vzz_1e21_V_per_m2": -4.45, "asymmetry": 0.14, "isotope": "105Pd", "quadrupole_coupling_size_MHz": 70.9, "highest_NQR_line_MHz": 21.2}, "Au": {"Vzz_1e21_V_per_m2": -14.3, "asymmetry": 0.1, "Vzz_axis": "along a (towards a neighbouring Pd)", "isotope": "197Au", "quadrupole_coupling_size_MHz": 189, "highest_NQR_line_MHz": 94.9}}}, "structure": {"cell": {"a": 14.371, "b": 4.744, "c": 4.662}, "sites": [["Ti", "8g", 0.1121, 0.2273, 0.25], ["Pd", "8g", 0.196, 0.7172, 0.25], ["Au", "4c", 0, 0.7037, 0.25]], "relaxed_in": "r²SCAN", "starting_structure": "a calculated one, made by putting other elements into a structure from the Materials Project or the Crystallography Open Database and relaxing it with the learned potential PET-OMat"}, "ground_state": {"method": "r²SCAN", "program": "our DFT code", "energy_above_hull_meV_per_atom": 24, "magnetic_order": "none"}, "notes_on_the_results": {"notes": ["By Löwdin's projections in our DFT code, Au's d orbitals hold 9.55 electrons, and dxy + dx²−y² − (dxz + dyz)/2 − dz² is 0.00, with z along the axis of Vzz. These counts move charge from anions to cations, so they compare only between sites with like neighbours, and to about 0.03 electron. A positive imbalance makes Vzz more positive, but uneven p orbitals, which aren't counted, often outweigh it.", "The gradient at Pd is what is left of large parts that cancel. In our repeats of gradients over 0.3 × 10²¹ V/m² that passed our other checks, our DFT code's and VASP's sizes differed by over a quarter at 3 of 36 sites of Pd.", "The gradient at Au is less sure than the known error says. Those of linear gold(I) were 11 to 38% too small, and those of square-planar gold(III) up to 1.9 mm/s off, most of all where the measured one is near zero.", "At Ti and Pd, a coarser mesh of k-points may change the gradient by up to a quarter, or by 0.04 × 10²¹ V/m² where it is small."]}, "run_times": {"this_property": ["Our DFT code, r²SCAN single point with electric field gradients (10 atoms, 2,496 k-points): 2.1 min on 4 vCPUs (Intel Xeon).", "Our DFT code, r²SCAN single point with electric field gradients on a coarser k-mesh as a check (10 atoms, 1,200 k-points): 1.7 min on 4 vCPUs (Intel Xeon).", "Our DFT code, r²SCAN single point (10 atoms, 576 k-points): 41 s on 4 vCPUs (AMD EPYC).", "Together these used 18 vCPU-minutes."]}}